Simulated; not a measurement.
{"formula": "La2Rh8As", "space_group": "Amm2", "property": "relaxed structure and formation energy", "method": {"name": "r²SCAN", "program": "dft", "known_error": "On alloys and other crystals with few anions or none in our tests, it missed measured formation enthalpies by 0.05 eV per atom and volumes by 1.5% on average. Its competing phases and elements may have used any of our builds. Put on one zero, their energies agreed within 0.13 meV per atom in nine of ten, but about one magnetic run in fifty ended in another state."}, "notes": ["A learned potential took the relaxation's first steps, and DFT finished it. No distortion of lower symmetry was looked for, except any that an order of spins or orbitals brings, so the crystal may be unstable against one.", "The hull is built from a list of measured and predicted phases of these elements, in the same method. Most of those were relaxed by a learned potential and then loosely by DFT, which in a few left the potential's cell as it was.", "In our tests the cohesive energies of 22 transition metals missed by 0.4 eV per atom on average, and a compound carries its elements' errors in proportion.", "The states at the Fermi level are averaged over about 0.1 eV.", "A label such as Rh1 counts that element's sites, in the structure's order.", "The formation energy is relative to double hcp La, fcc Rh and black As (not its usual form).", "Our list of phases has no other structure of this formula, so none was compared."], "values": {"formation_energy_eV_per_atom": -0.536, "energy_above_hull_meV_per_atom": 31, "cohesive_energy_eV_per_atom": 5.47, "band_gap_eV": 0.0, "states_at_fermi_level_per_eV_per_atom": 1.0, "unenhanced_sommerfeld_coefficient_mJ_per_K2_per_mol_of_atoms": 2.36, "density_g_per_cm3": 9.99, "volume_Å3_per_atom": 17.76, "magnetic_order": "none", "dimensions_of_bonding": 3, "is_polar": true, "nearest_neighbours_Å": {"Rh–As": 2.33, "Rh–Rh": 2.61, "La–Rh": 3.02}, "neighbours": {"La": "15 Rh at 3.02 to 3.44 Å and 2 As at 3.31 Å", "Rh1": "2 As at 2.46 Å (119° apart), 6 Rh (2 at 2.72 and 4 at 2.94 Å) and 4 La (2 at 3.35 and 2 at 3.41 Å)", "Rh2": "1 As at 2.33 Å, 4 Rh (2 at 2.65 and 2 at 2.72 Å) and 4 La at 3.11 Å [1 more As at 2.96 Å]", "Rh3": "8 Rh (4 at 2.61, 2 at 2.62 and 2 at 3.08 Å) and 3 La (1 at 3.02, 1 at 3.04 and 1 at 3.05 Å)", "Rh4": "1 As at 2.41 Å, 7 Rh at 2.61 to 2.94 Å and 4 La (2 at 3.34 and 2 at 3.44 Å)", "Rh5": "8 Rh at 2.61 to 2.69 Å and 4 La (2 at 3.33 and 2 at 3.40 Å) [icosahedron]", "As": "5 Rh (1 at 2.33, 2 at 2.41 and 2 at 2.46 Å) and 4 La at 3.31 Å"}, "lowest_mixture_of_other_formulas": [{"formula": "LaRh3", "space_group": "P6_3/mmc", "share_of_atoms": 0.364, "formation_energy_eV_per_atom": -0.553, "structure_is_from": "the Materials Project"}, {"formula": "LaRh2As", "space_group": "Cmcm", "share_of_atoms": 0.364, "formation_energy_eV_per_atom": -1.006, "structure_is_by_analogy": true}, {"formula": "Rh", "share_of_atoms": 0.273}], "energy_above_that_mixture_meV_per_atom": 31}, "structure": {"cell": {"a": 4.227, "b": 17.446, "c": 5.299}, "sites": [["La", "4d", 0, 0.1205, 0], ["Rh", "2a", 0, 0, 0.4923], ["Rh", "2b", 0.5, 0, 0.1701], ["Rh", "4d", 0, 0.2051, 0.4969], ["Rh", "4e", 0.5, 0.1172, 0.4888], ["Rh", "4e", 0.5, 0.2469, 0.75], ["As", "2b", 0.5, 0, 0.7294]], "relaxed_in": "r²SCAN", "before_relaxation": {"source": "a calculated one, made by putting other elements into a structure from the Materials Project or the Crystallography Open Database and relaxing it with the learned potential PET-OMat", "space_group": "Amm2", "cell": {"a": 4.272, "b": 17.484, "c": 5.321}, "sites": [["La", "4d", 0, 0.1207, 0], ["Rh", "2a", 0, 0, 0.4921], ["Rh", "2b", 0.5, 0, 0.1706], ["Rh", "4d", 0, 0.2042, 0.4943], ["Rh", "4e", 0.5, 0.117, 0.4875], ["Rh", "4e", 0.5, 0.246, 0.7506], ["As", "2b", 0.5, 0, 0.7301]]}}, "notes_on_the_results": {"notes": ["No lower state came from starting with parallel or opposed spins."]}, "run_times": {"relaxation_and_ground_state": ["The learned potential PET-MAD, first guess at the structure, which DFT may not use (11 atoms): 17 s on 4 vCPUs (AMD EPYC).", "r²SCAN single point, 17 runs (11 atoms): from 17 s (168 k-points, light settings) to 45 s (448 k-points) on 4 vCPUs (AMD EPYC), summing to 9.2 min.", "r²SCAN single point, 4 runs (11 atoms, 168 k-points, spin-polarised, light settings): 14 to 19 s each on 16 vCPUs (AMD EPYC), summing to 66 s.", "r²SCAN relaxation (11 atoms, 224 k-points, 5 steps): 10 s on 16 vCPUs (AMD EPYC).", "r²SCAN single point with band energies (11 atoms, 240 k-points, bands at 194 k-points): 15 s on 16 vCPUs (AMD EPYC).", "Together these used 62 vCPU-minutes."]}}